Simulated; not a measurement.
{"series": "A molecule breaks one of a surface atom's bonds (the proton's relay: none; the surface: Si(100)-(2×1), with one H on each dimer atom; the site: 1; the bond: to *Ge (a back bond); the atom's end groups: H; the atom's bonds to the solid: 3; the atom's replaced neighbours: 1 Ge)", "what_changes": "the etchant", "about": "These values are gathered from the members' own records, and the series may have further members that aren't given here. A pair of members is compared in the methods that have both. The methods disagree on it if two put it in opposite orders, each by more than any stated margin, and it's otherwise too close to tell if one is within that margin. Signs are counted likewise. A percentage is null where the mean size is within the margin. Agreement between methods doesn't show that they're right.", "quantities": [{"quantity": "the reaction energy, in eV"}, {"quantity": "the adsorption energy, in eV", "methods_and_checks": [{"for": ["HCl"], "about": "Plane-wave PAW DFT on slabs in the DFT code, with no zero-point terms. A learned potential proposed the structures, r²SCAN+rVV10 converged them, and any other method is a single point on those. Where 17 saddles from the same search were set against experiments, mostly for small molecules on silicon and metals, r²SCAN+rVV10's energy from the gas was off by 0.38 eV on average (70% of their mean size), and too low in 16. Against seven measured activation energies of eliminations from silanes, halodisilanes and germanes in the gas, r²SCAN+rVV10 with zero-point terms was off by 0.18 eV on average (8%), and missed our mark on the changes between like reactions (0.28 eV off, or about 100% of their mean size). On those molecules ωB97M-V (7%) and CCSD(T) (5%) met our marks. The highest step of one atom's removal didn't predict the measured activation energies of eight whole etches of Si and SiO₂, and missed our mark. Three of those, all by halogens or their atoms, had a stage for which no path to a stable product was found, and the other five were off by 0.8 eV on average (about 80%). RPBE has no dispersion term, so can put a state that dispersion binds, as it does a large adsorbed molecule, far too high. The methods' agreement is therefore also counted without it. A value “on a cluster” is a hybrid's on the slab, corrected to the named method on a cluster that is cut from it, and so isn't independent of that hybrid's."}, {"for": ["H₂O₂"], "about": "Plane-wave PAW DFT on slabs in the DFT code, with no zero-point terms. A learned potential proposed the structures, r²SCAN+rVV10 converged them, and any other method is a single point on those. Where 17 saddles from the same search were set against experiments, mostly for small molecules on silicon and metals, r²SCAN+rVV10's energy from the gas was off by 0.38 eV on average (70% of their mean size), and too low in 16. Against seven measured activation energies of eliminations from silanes, halodisilanes and germanes in the gas, r²SCAN+rVV10 with zero-point terms was off by 0.18 eV on average (8%), and missed our mark on the changes between like reactions (0.28 eV off, or about 100% of their mean size). On those molecules ωB97M-V (7%) and CCSD(T) (5%) met our marks. The highest step of one atom's removal didn't predict the measured activation energies of eight whole etches of Si and SiO₂, and missed our mark. Three of those, all by halogens or their atoms, had a stage for which no path to a stable product was found, and the other five were off by 0.8 eV on average (about 80%). RPBE has no dispersion term, so can put a state that dispersion binds, as it does a large adsorbed molecule, far too high. The methods' agreement is therefore also counted without it."}], "members": [{"member": "HCl", "note": "Its own record lists a doubt.", "r²SCAN+rVV10": -0.17, "CCSD(T) on a cluster": -0.18, "HSE06-D3(BJ)": -0.23, "rev-vdW-DF2": -0.17, "RPBE": 0.14, "ωB97M-V": -0.19}, {"member": "H₂O₂", "note": "Its own record lists a doubt. A search for the etchant's first reaction there has a record of its own.", "r²SCAN+rVV10": -0.3, "HSE06-D3(BJ)": -0.27, "rev-vdW-DF2": -0.27, "RPBE": 0.15, "ωB97M-V": -0.3}], "agreement": {"margin": 0.03, "all methods but CCSD(T) on a cluster and RPBE": {"on_each_member's_sign": {"agree": 2, "disagree": 0}, "on_each_pair's_order": {"agree": 1, "disagree": 0}}, "all methods": {"on_each_member's_sign": {"agree": 0, "disagree": 2}, "on_each_pair's_order": {"agree": 0, "disagree": 0, "too_close_to_tell": 1}}, "HSE06-D3(BJ) against r²SCAN+rVV10": {"on_each_member's_sign": {"agree": 2, "disagree": 0}, "on_each_pair's_order": {"agree": 1, "disagree": 0}, "mean_difference": -0.015, "mean_absolute_difference_as_percent_of_the_mean_size": 19.1, "mean_absolute_difference_in_changes_between_members_as_percent_of_their_mean_size": 69.2}, "rev-vdW-DF2 against r²SCAN+rVV10": {"on_each_member's_sign": {"agree": 2, "disagree": 0}, "on_each_pair's_order": {"agree": 1, "disagree": 0}, "mean_difference": 0.015, "mean_absolute_difference_as_percent_of_the_mean_size": 6.4, "mean_absolute_difference_in_changes_between_members_as_percent_of_their_mean_size": 23.1}, "ωB97M-V against r²SCAN+rVV10": {"on_each_member's_sign": {"agree": 2, "disagree": 0}, "on_each_pair's_order": {"agree": 1, "disagree": 0}, "mean_difference": -0.01, "mean_absolute_difference_as_percent_of_the_mean_size": 4.3, "mean_absolute_difference_in_changes_between_members_as_percent_of_their_mean_size": 15.4}, "RPBE against r²SCAN+rVV10": {"on_each_member's_sign": {"agree": 0, "disagree": 2}, "on_each_pair's_order": {"agree": 0, "disagree": 0, "too_close_to_tell": 1}, "mean_difference": 0.38, "mean_absolute_difference_as_percent_of_the_mean_size": 161.7, "mean_absolute_difference_in_changes_between_members_as_percent_of_their_mean_size": 107.7}}}]}